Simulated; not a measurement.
{"material": "amorphous Al₄₆Hf₂₇Ti₂₇ oxide", "family": "amorphous high-κ oxides", "design": {"base": "Al", "second": "Hf", "second_percent": 27, "third": "Ti", "third_percent": 27, "fourth": null, "fourth_percent": 0, "nitrogen": 0}, "nominal_atomic_percent": {"Al": 16.61, "Hf": 9.75, "O": 63.9, "Ti": 9.75}, "method": "One cell of this glass, which learned potentials quenched from the melt and DFT then relaxed. One cell's values scatter about the glass's. Springs kept the hot anions from pairing. So fast a quench leaves more disorder than a real glass has, and the composition may really crystallise or unmix. VASP then calculated the cells in r²SCAN+rVV10 at one k-point, without spin. A cell counts as relaxed if no force is over 0.15 eV/Å. A learned potential proposes how the ions follow a strain or a field, and directions in which it slides are pinned. That can leave one cell's modulus a fifth too high. The moduli are Voigt's averages, an upper bound. Neighbours are counted within 1.32 times the cation's usual distance to its three nearest anions, and their means are over the cations. The mean bond length averages each kind of bond's median. The formation energy is from the elements' crystals and molecules, whose runs had their own cutoff and k-meshes, with no correction. The electrons' responses are plain r²SCAN's. The spectrum is of independent electrons on a finer mesh, with the empty bands raised by HSE06's shift. Tauc's line is fitted where α is 30,000 to 200,000 per cm, and no gap is given where it ends well below the cells' lowest transitions. The index is at 633 nm, from ε∞ in a finite field, with that spectrum's dispersion.", "check_against_measurements": {"summary": "Against measurements on dense films and bulk glasses of oxides and oxynitrides, this method's mean error, and its root-mean-square error in a change, were: density 1% low and 5% (45 cases); Young's modulus 18% low and 21% (29 cases); index 1% high and 3% (34 cases); dielectric constant κ 3% low and 37% (76 cases); Tauc gap 13% low and 23% (31 cases, and 1 with no value). Over amorphous materials of all sorts, they were 1% high and 2% for 50 bond lengths, and 1% high and 13% for 53 coordination numbers. No formation energy or thermal conductivity was compared.", "properties": {"density": {"bar": "met", "least_change_taken_as_resolved": "12%"}, "Young's modulus": {"bar": "missed, with an error in a change of 21% (23% among films), against a bar of 11% and 64% for predicting no change", "least_change_taken_as_resolved": "26%"}, "refractive index": {"bar": "missed, with an error in a change of 4.1% among films, against a bar of 3.5% and 19% for predicting no change", "least_change_taken_as_resolved": "7%"}, "dielectric constant κ": {"bar": "missed, with an error in a change of 37% (45% among films), against a bar of 15% and 90% for predicting no change", "least_change_taken_as_resolved": "57%"}, "Tauc gap": {"bar": "missed, with an error in a change of 23%, against a bar of 9% and 39% for predicting no change", "least_change_taken_as_resolved": "26%"}, "mean bond length": {"bar": "missed, with an error in a change of 2.7% among films, against a bar of 2% and 22% for predicting no change", "least_change_taken_as_resolved": "4%"}, "mean coordination number": {"bar": "missed, with an error in a change of 13% (15% among films), against a bar of 10% and 69% for predicting no change", "least_change_taken_as_resolved": "17%"}}}, "atoms_in_the_cell": {"Al": 18, "Hf": 9, "O": 65, "Ti": 10}, "density_g_per_cm3": 5.181, "youngs_modulus_gpa": 120.393, "mean_coordination": 5.27, "mean_bond_length_angstrom": 1.944, "formation_energy_ev_per_atom": -3.371, "bulk_modulus_gpa": 65.711, "shear_modulus_gpa": 50.389, "failures": [], "structure_from_the_learned_potential": {"cubic_cell_side_angstrom": 10.521, "positions_angstrom": {"Al": [[3.38, 10.454, 8.066], [3.873, 1.791, 5.637], [0.78, 1.643, 9.779], [7.018, 1.484, 2.289], [9.476, 0.642, 7.454], [5.252, 6.284, 3.016], [2.791, 8.041, 3.088], [3.449, 6.904, 5.589], [2.101, 7.334, 8.452], [4.674, 8.387, 0.688], [10.044, 0.991, 1.695], [8.033, 8.437, 6.803], [0.583, 5.788, 6.296], [2.025, 6.298, 0.708], [5.955, 4.645, 5.068], [4.736, 1.148, 0.415], [3.08, 4.189, 4.84], [6.528, 9.772, 9.015]], "Hf": [[8.98, 10.234, 4.495], [8.672, 2.9, 4.195], [0.819, 1.801, 5.213], [10.417, 4.716, 9.565], [1.213, 9.26, 6.214], [8.117, 4.938, 7.292], [2.054, 9.573, 0.141], [0.441, 5.25, 3.208], [7.823, 2.009, 9.644]], "O": [[7.23, 8.169, 8.318], [5.041, 9.724, 7.963], [0.966, 8.016, 0.808], [3.285, 1.828, 1.67], [3.131, 4.716, 0.624], [9.108, 4.479, 2.857], [2.072, 6.558, 2.539], [8.362, 1.349, 1.111], [3.564, 7.009, 7.462], [5.447, 0.791, 2.049], [1.415, 3.294, 9.18], [4.915, 7.964, 5.421], [7.621, 4.027, 5.48], [7.042, 9.643, 5.935], [8.68, 5.935, 9.048], [4.552, 7.803, 2.423], [6.212, 8.537, 10.471], [7.079, 3.181, 2.826], [0.691, 2.33, 0.981], [4.279, 5.657, 4.409], [0.946, 7.357, 7.087], [2.666, 9.677, 2.406], [0.724, 4.959, 1.091], [2.219, 5.501, 5.683], [5.977, 5.41, 6.729], [9.237, 1.49, 5.831], [9.791, 1.774, 8.893], [9.706, 6.921, 2.59], [3.271, 7.529, 0.015], [0.046, 3.697, 4.816], [0.795, 0.676, 7.013], [0.37, 0.101, 0.279], [8.843, 8.344, 0.02], [2.363, 8.06, 4.778], [6.162, 0.793, 9.943], [3.924, 4.478, 8.404], [2.401, 0.943, 9.295], [4.814, 0.459, 4.729], [4.028, 10.016, 0.232], [2.13, 9.09, 8.668], [2.169, 3.933, 3.235], [9.6, 9.88, 2.455], [6.474, 3.308, 0.323], [5.363, 5.1, 1.738], [9.522, 9.415, 6.61], [10.272, 6.283, 4.831], [8.231, 6.794, 6.165], [4.208, 2.638, 10.03], [2.629, 1.396, 4.21], [7.503, 3.376, 8.236], [0.521, 10.189, 4.642], [4.703, 3.321, 5.052], [10.192, 4.76, 7.423], [8.945, 3.801, 0.119], [1.34, 6.159, 9.489], [3.082, 9.998, 6.386], [2.415, 2.913, 6.058], [7.619, 6.142, 1.055], [7.942, 0.276, 8.381], [8.181, 8.409, 4.064], [6.731, 5.921, 3.919], [7.653, 1.017, 3.84], [5.782, 5.899, 9.652], [4.064, 1.594, 7.437], [10.164, 1.649, 3.369]], "Ti": [[5.217, 9.588, 5.99], [2.166, 3.354, 1.482], [8.46, 6.726, 4.238], [7.756, 4.384, 1.433], [7.59, 7.171, 10.019], [3.147, 2.794, 8.528], [9.83, 8.342, 1.507], [4.996, 4.427, 0.118], [4.915, 5.902, 8.06], [3.722, 0.575, 3.045]]}}, "structure_relaxed_by_dft": {"cubic_cell_side_angstrom": 10.499, "positions_angstrom": {"Al": [[3.393, 10.431, 8.049], [3.873, 1.751, 5.641], [0.777, 1.634, 9.733], [6.998, 1.486, 2.284], [9.452, 0.646, 7.441], [5.238, 6.272, 3.019], [2.776, 8.032, 3.088], [3.438, 6.876, 5.576], [2.083, 7.306, 8.428], [4.664, 8.372, 0.692], [10.025, 1.001, 1.685], [8.024, 8.41, 6.786], [0.573, 5.751, 6.278], [2.004, 6.297, 0.705], [5.945, 4.62, 5.062], [4.711, 1.156, 0.405], [3.08, 4.156, 4.829], [6.516, 9.743, 8.999]], "Hf": [[8.973, 10.202, 4.485], [8.654, 2.888, 4.193], [0.824, 1.798, 5.219], [10.392, 4.687, 9.553], [1.219, 9.239, 6.225], [8.097, 4.935, 7.283], [2.049, 9.55, 0.124], [0.454, 5.233, 3.207], [7.787, 2.012, 9.621]], "O": [[7.212, 8.131, 8.292], [5.035, 9.672, 7.936], [0.95, 7.991, 0.787], [3.26, 1.812, 1.67], [3.115, 4.734, 0.613], [9.086, 4.478, 2.866], [2.065, 6.546, 2.538], [8.34, 1.356, 1.111], [3.545, 6.989, 7.435], [5.429, 0.799, 2.036], [1.417, 3.283, 9.143], [4.898, 7.95, 5.394], [7.612, 4.018, 5.477], [7.045, 9.623, 5.916], [8.656, 5.917, 9.04], [4.538, 7.791, 2.424], [6.2, 8.532, 10.449], [7.051, 3.175, 2.839], [0.682, 2.338, 0.952], [4.275, 5.631, 4.413], [0.931, 7.324, 7.067], [2.645, 9.653, 2.387], [0.714, 4.952, 1.087], [2.208, 5.471, 5.658], [5.966, 5.419, 6.713], [9.221, 1.482, 5.814], [9.755, 1.805, 8.867], [9.705, 6.897, 2.582], [3.254, 7.528, 0.014], [0.057, 3.696, 4.826], [0.784, 0.675, 7.031], [0.368, 0.108, 0.267], [8.824, 8.341, 0.016], [2.351, 8.047, 4.783], [6.129, 0.798, 9.904], [3.926, 4.469, 8.366], [2.406, 0.937, 9.27], [4.829, 0.453, 4.698], [4.019, 9.998, 0.222], [2.132, 9.066, 8.614], [2.178, 3.908, 3.217], [9.597, 9.872, 2.454], [6.454, 3.29, 0.342], [5.353, 5.078, 1.754], [9.511, 9.385, 6.588], [10.253, 6.274, 4.818], [8.214, 6.775, 6.144], [4.168, 2.653, 10.029], [2.638, 1.403, 4.205], [7.44, 3.386, 8.231], [0.537, 10.182, 4.646], [4.698, 3.293, 5.053], [10.162, 4.735, 7.413], [8.905, 3.8, 0.135], [1.332, 6.133, 9.465], [3.083, 10.05, 6.349], [2.426, 2.887, 6.082], [7.602, 6.149, 1.072], [7.935, 0.257, 8.374], [8.158, 8.385, 4.028], [6.719, 5.896, 3.91], [7.653, 1.011, 3.821], [5.755, 5.89, 9.652], [4.111, 1.588, 7.444], [10.167, 1.665, 3.356]], "Ti": [[5.22, 9.569, 5.968], [2.162, 3.356, 1.449], [8.445, 6.701, 4.216], [7.737, 4.388, 1.457], [7.573, 7.161, 10.004], [3.143, 2.791, 8.484], [9.805, 8.328, 1.511], [4.985, 4.414, 0.13], [4.909, 5.906, 8.046], [3.717, 0.574, 3.033]]}}, "run_times": ["melt and quench on the learned potential PET-MAD-S 1.6 (with VASP's single points, to correct its pressure), 6 runs (97 to 102 atoms): 2,945 to 9,471 s each on 4 vCPUs (AMD EPYC, Intel Xeon).", "r²SCAN+rVV10 relaxation in VASP, 6 runs (97 to 102 atoms): 522 to 3,463 s each on 16 vCPUs (AMD EPYC, Intel Xeon).", "r²SCAN response to a field in VASP, 4 runs (97 to 102 atoms): 1,042 to 2,124 s each on 16 vCPUs (AMD EPYC, Intel Xeon).", "r²SCAN+rVV10 force constants in VASP, 4 runs (97 to 102 atoms): 422 to 1,188 s each on 16 vCPUs (AMD EPYC, Intel Xeon).", "r²SCAN+rVV10 elastic constants in VASP, 6 runs (97 to 102 atoms): 854 to 2,165 s each on 16 vCPUs (AMD EPYC, Intel Xeon).", "HSE06 levels in VASP, 4 runs (97 to 102 atoms): 171 to 273 s each on 16 vCPUs (AMD EPYC, Intel Xeon).", "r²SCAN optical spectrum in VASP, 4 runs (97 to 102 atoms): 605 to 858 s each on 16 vCPUs (AMD EPYC)."]}